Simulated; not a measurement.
{"material": "amorphous Si₆₇Zr₂₄B₉ oxynitride with 16% N", "nominal_atomic_percent": {"B": 3.2, "N": 10.31, "O": 54.11, "Si": 23.84, "Zr": 8.54}, "how_its_cells_were_made": "The learned potential PET-MAD-S 1.6 cooled 6 melts of about 100 atoms (starting temperature 4200 to 4500 K) at 120 K/ps, with its pressure corrected to DFT's, to 45% of their starting temperature, and then to 300 K in a few ps. VASP, in r²SCAN+rVV10 without spin, then relaxed each glass's atoms and volume at 0 K. Springs kept the hot anions from pairing. So fast a quench leaves more disorder than a real glass has, and the composition may really crystallise or unmix.", "caution": "Some of these results are doubtful; see the notes after them.", "cell": "Number 6 of 6. One cell's values scatter about the glass's.", "atoms_in_the_cell": {"B": 4, "N": 10, "O": 53, "Si": 23, "Zr": 8}, "structure": {"method": "A learned potential's quench, last relaxed in r²SCAN+rVV10 by our DFT code.", "cubic_cell_side_angstrom": 11.047, "positions_angstrom": {"B": [[1.44, 9.81, 9.77], [2.95, 6.2, 8.22], [3.24, 4.02, 4.01], [3.4, 6.64, 2.68]], "N": [[4.3, 6.29, 1.78], [2.07, 8.81, 5.87], [8.95, 3.39, 2.75], [2.75, 10.47, 3.87], [7.2, 0.34, 10.59], [6.45, 0.63, 7.78], [5.26, 10.15, 3.61], [2.09, 10.86, 10.41], [2.83, 6.02, 9.63], [2.62, 3.53, 2.79]], "O": [[2.61, 7.04, 3.56], [5.91, 5.79, 10.99], [9.23, 3.26, 9.44], [7.58, 9.42, 8.51], [6.94, 2.59, 4.4], [2.07, 7.98, 0.58], [10.02, 5.64, 7.26], [7.4, 9.33, 1.32], [5.41, 2.93, 6.4], [10.71, 8.27, 7.43], [9.64, 0.69, 0.71], [6.47, 5.2, 5.29], [2.64, 4.75, 4.98], [0.71, 4.25, 9.44], [6.58, 2.76, 9.19], [2.9, 1.79, 0.64], [5.05, 8.6, 10.22], [7.48, 5.21, 9.04], [8.28, 7.44, 6.57], [1.8, 6.81, 7.5], [4.61, 3.81, 4.06], [8.72, 10.7, 6.46], [9.11, 6.01, 3.18], [0.49, 2.7, 1.3], [9.1, 9.85, 4.01], [4.68, 0.92, 9.88], [4.04, 10.54, 1.16], [7.93, 7.45, 10.39], [10.52, 7.14, 5.13], [7.44, 7.91, 3.81], [0.2, 10.74, 5.31], [6.34, 9.47, 6.11], [10.42, 7.9, 1.41], [8.19, 3.64, 7.11], [6.64, 4.67, 2.2], [9.27, 1.34, 4.56], [7.72, 0.9, 2.46], [1.88, 9.22, 8.6], [0.25, 1.69, 9.49], [4.65, 3.63, 0.99], [4.18, 0.51, 6.26], [7.62, 2.67, 0.66], [1.63, 5.01, 0.76], [4.38, 1.47, 2.72], [0.25, 6.69, 10.29], [10.76, 3.14, 7.31], [9.8, 4.17, 5.08], [3.93, 5.96, 7.36], [0.29, 4.74, 3.04], [0.26, 9.37, 10.4], [4.63, 7.63, 5.34], [0.55, 8.93, 3.47], [8.47, 5.11, 0.45]], "Si": [[5.91, 3.72, 5.02], [10.77, 3.09, 8.93], [4.0, 10.91, 2.79], [9.86, 7.12, 6.6], [1.2, 3.98, 1.96], [5.35, 1.39, 6.79], [7.32, 10.24, 7.19], [8.08, 1.1, 0.76], [3.7, 2.62, 1.83], [9.81, 4.64, 3.55], [7.83, 3.67, 8.7], [1.35, 9.77, 4.55], [9.69, 4.17, 6.66], [3.53, 0.43, 10.94], [1.32, 5.47, 10.28], [8.24, 2.08, 3.57], [9.65, 10.91, 5.13], [6.28, 1.17, 9.47], [1.27, 8.41, 7.35], [7.97, 4.0, 1.51], [7.51, 5.94, 10.47], [5.36, 5.04, 1.3], [0.44, 7.98, 0.23]], "Zr": [[2.9, 6.6, 5.65], [7.18, 9.82, 3.11], [0.5, 1.04, 0.23], [9.88, 7.9, 3.34], [6.69, 7.21, 5.44], [4.21, 9.71, 5.32], [3.8, 7.31, 10.94], [6.97, 9.18, 10.39]]}}, "density": {"method": "The volume that VASP's r²SCAN+rVV10 gave after the learned potential's quench.", "known_error": "It was 4% from the measured density (root mean square) in 45 oxide glasses and dense films.", "g_per_cm3": 2.97}, "thermal_conductivity": {"method": "Calculated by the harmonic theory of Allen and Feldman, in r²SCAN+rVV10 without spin, by our plane-wave PAW DFT code. That relaxed the cell's atoms again at its volume, to 0.003 eV/Å, and found its force constants by perturbation theory, at 500 eV and Γ. They were interpolated to 4×4×4 wavevectors, with the long-ranged forces of the Born charges. A mode's diffusivity sums its couplings to the others by the heat flux, and we gave that sum's delta function a Gaussian's standard deviation of 1.5 meV, which is four spacings of the lower half of the modes. The modes have Bose–Einstein statistics, and the structure is frozen at every temperature. Anharmonicity, the long free paths of sound waves, any electrons' heat and a film's interfaces are left out.", "known_error": "It usually reads low, and it failed its check on films. For about 55 bulk oxide glasses at room temperature, it gave a median 0.8 of the measured value, and 0.65 to 1.1 for eight in ten. About a quarter of those were measured as diffusivities, which we multiplied by our own heat capacities. For 19 oxide and nitride films the median was 0.8 too, but that range was 0.5 to 1.6, and it predicted the changes between one laboratory's films no better than assuming none. In–Zn and In–Ga–Zn oxides read 0.45 to 0.75, and no oxide of Hf or Zr could be checked. Other temperatures are nearly unchecked, and the cold values can be much lower still, as Si₃N₄'s was at 100 K.", "at_300_k_w_per_m_k": 0.778, "along_x_y_and_z_at_300_k_w_per_m_k": [0.719, 0.724, 0.891], "by_temperature_w_per_m_k": {"100 K": 0.399, "150 K": 0.545, "200 K": 0.647, "250 K": 0.722, "300 K": 0.778, "400 K": 0.857, "500 K": 0.906, "600 K": 0.939}}, "dielectric_response": {"method": "Perturbation theory in r²SCAN+rVV10 by our DFT code, on a shifted 2×2×2 mesh, with the ions' part from the harmonic modes at Γ. One soft mode can dominate that part in a cell.", "known_error": "These weren't themselves checked against measurements. In 356 oxide cells both constants were a median 2% above those of a method in VASP, whose static constant erred by about 25% against measured oxides. That one was 1.6 to 1.8 times too high for five of nine films with much La or Zr, and only 0.4 to 0.6 of the four highest measured constants, those of Nb₂O₅, SrTa₂O₆, LaLuO₃ and a bismuth borate.", "electronic_dielectric_constant": 2.89, "static_dielectric_constant": 6.25, "mean_born_charges_e": {"B": 2.13, "N": -2.2, "O": -1.87, "Si": 3.37, "Zr": 4.37}}, "notes_on_the_results": {"caution": ["In this cell, as last relaxed in r²SCAN+rVV10 by our DFT code, boron has only two neighbours within 2 Å at 1 of 4 sites. The learned potential's fast quench often leaves such atoms, which a real glass needn't have. In r²SCAN+rVV10, cells with them typically have a harmonic mode at 1,800 to 2,100 cm⁻¹, which cells without them lack."]}, "run_times": ["r²SCAN+rVV10 relaxation, perturbation theory with a field and Allen–Feldman sums in our DFT code (98 atoms): 343 s on 16 vCPUs (AMD EPYC)."]}